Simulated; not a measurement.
{"formula": "Ba2CuWO6", "space_group": "I4/mmm", "property": "surface energy and band edges", "of": {"face": "(1 0 1)", "termination": "half a plane of Cu, with BaO2 at 1.18 Å beneath it as cut"}, "method": {"name": "r²SCAN on a slab, with HSE06 for the band edges that are marked so", "program": "dft", "known_error": "Magnets with a gap are untested, and on ten faces of other crystals ionisation energies were on average 0.8 eV too low in r²SCAN and 0.4 eV off in HSE06, and up to 1.7 and 1.1 too low."}, "notes": ["The slab was started in the crystal's magnetic order, and no other was tried at the face.", "The band edges are the crystal's own, and leave out the face's states in the gap.", "The moments are sizes, for each element's outermost atoms, however deep those lie. Each is within a sphere whose radius is about 0.4 of its atom's shortest bond, so a change in that bond at the face changes the value by that alone.", "The cut leaves half of one plane on each side, and a face that ends in a whole plane can have very different values.", "The cut breaks 20.9 Ba–O (2.79 to 2.94 Å) and 10.4 Cu–O (1.99 to 2.48 Å) bonds per nm², for the two new faces together.", "The slab's atoms weren't shaken in DFT, so any distortion that orders the orbitals at the face may have been missed. In our tests with a U on six faces whose ions have a choice of orbitals, shaking lowered two surface energies, by 12 and 23%.", "The slab is bare and stoichiometric. A learned potential (PET-OMat) chose its cut and starting positions, from which r²SCAN relaxed it, with its middle held. A reconstruction may have been missed.", "The values leave out spin–orbit coupling.", "The remaining notes are on the crystal's structure and ground state.", "A measured crystal that otherwise matches it is reported with a distortion to a lower symmetry, which the calculated one lacks.", "r²SCAN can choose the wrong magnetic order, or give one to a crystal that really has none."], "caution": "The crystal's structure or ground state is in some doubt; see the notes after the results.", "structure": {"cell": {"a": 5.543, "c": 8.779}, "sites": [["Ba", "4d", 0, 0.5, 0.25], ["Cu", "2a", 0, 0, 0], ["W", "2b", 0, 0, 0.5], ["O", "4e", 0, 0, 0.2821], ["O", "8h", 0.2536, 0.2536, 0]], "relaxed_in": "r²SCAN", "starting_structure": "a calculated one from the Materials Project", "slab": {"atoms": 120, "thickness_A": 28.1, "surface_cell": {"a": 5.88, "b": 9.8, "gamma": 93.9}}}, "values": {"surface_energy_J_per_m2": 0.87, "ionisation_energy_eV": 4.58, "electron_affinity_eV": 3.2, "ionisation_energy_hse06_eV": 5.61, "electron_affinity_hse06_eV": 1.91, "gap_at_face_eV": 0.55, "filled_surface_states_above_valence_top_eV": 0.12, "empty_surface_states_below_conduction_bottom_eV": 0.71, "tensile_surface_stress_averaged_over_directions_N_per_m": -0.6, "outer_atoms_move_out_from_slab_middle_A": {"Cu": -0.79}, "moment_within_spheres_of_topmost_atoms_μB": {"Cu": 0.54}, "their_moment_within_spheres_in_the_crystal_μB": {"Cu": 0.68}}, "ground_state": {"method": "r²SCAN", "program": "dft", "energy_above_hull_meV_per_atom": 12, "magnetic_order": "antiferromagnetic"}, "notes_on_the_results": {"notes": ["Relaxing forms new Cu–O bonds of 1.81 Å in place of severed ones.", "The remaining notes are on the crystal's structure and ground state.", "Without a U, the gap in r²SCAN of a compound with moments on an open d shell can be several times too narrow."]}, "run_times": {"this_property": ["The learned potential PET-OMat, first guess at the structure, which DFT may not use (20 atoms): 22 s on 4 vCPUs (Intel Xeon).", "The learned potential PET-OMat, screening and relaxations of candidate slabs, 4 runs: from 50 s (at most 96 atoms, 1 face) to 6.6 min (at most 96 atoms, 9 faces) on 16 vCPUs, summing to 12 min.", "r²SCAN relaxation in a fixed cell, 6 runs (spin-polarised, cell with vacuum): from 57 s (60 atoms, 6 k-points, 5 steps) to 6.3 min (120 atoms, 12 k-points, 8 steps) on 16 vCPUs, summing to 22 min.", "r²SCAN single point, 11 runs (spin-polarised): from 27 s (20 atoms, 108 k-points) to 4.0 min (120 atoms, 15 k-points, cell with vacuum) on 16 vCPUs (AMD EPYC), summing to 18 min.", "r²SCAN single point (20 atoms, 48 k-points, spin-polarised): 50 s on 4 vCPUs (AMD EPYC).", "r²SCAN single point with band energies, 3 runs (spin-polarised, cell with vacuum): from 3.9 min (100 atoms, 8 k-points, bands at 18 k-points) to 6.1 min (120 atoms, 15 k-points, bands at 22 k-points) on 16 vCPUs (AMD EPYC), summing to 16 min.", "r²SCAN single point with band energies (20 atoms, 30 k-points, bands at 1 k-point, spin-polarised): 24 s on 4 vCPUs (AMD EPYC).", "HSE06 single point with band energies (20 atoms, 30 k-points, bands at 5 k-points, spin-polarised): 64 s on 16 vCPUs (AMD EPYC).", "HSE06 single point, 2 runs (80 atoms, spin-polarised, cell with vacuum): 2.4 h (6 k-points) and 3.3 h (4 k-points) on 32 vCPUs (AMD EPYC).", "HSE06 single point, unfinished (60 atoms, 6 k-points, spin-polarised, cell with vacuum): 5.0 h on 16 vCPUs (AMD EPYC).", "Together these used 282 vCPU-hours.", "These runs were for 3 cuts of its faces together."]}}